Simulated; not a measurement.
{"subject": "A step of wet etching: the Ge–Ge bond of Ge(GeH₃)(OH)₂–GeH₃, attacked in water by HF₂⁻ with NH₄⁺, with 3 further water molecules", "context": "The cluster is a free molecule that stands for one site of germanium, with no lattice to hold it. The etchant is met in buffered HF. Clusters and etchants are crossed systematically, so this needn't be a workable etch, and one step's rate isn't a film's etch rate.", "cluster_smiles": "[OH][Ge:1]([OH])([GeH3])[GeH3:2]", "etchant_smiles": "[F-:3].F.[NH4+]", "numbered_atoms": "1 is the centre, 2 leaves it, and 3 or an atom like it attacks. Protons on N, O, S and halogens are free to move, so the names are of the starting forms.", "total_charge": 0, "method": {"search": "A learned potential (OrbMol-v2), with a correction for the solvent that we fitted to DFT, searched at random for the complexes, intermediates and saddles, with protons passing directly or by way of the other molecules. It kept only paths on which the named etchant breaks the named bond, though a water may bind the centre too, and which leave the cluster's other bonds whole. So an attack by another of the molecules, on another bond or on a capping group may be faster. Most of that search ran on a quicker network that we taught to copy the potential, which then refined the lowest. All structures are closed shells, so no path by way of radicals, or of the solid's own electrons and holes, was searched.", "structures_and_vibrations": "B3LYP-D4 in PySCF, in a C-PCM continuum of water with SMD's radii (but at least 2 Å for metals), then converged the lowest candidates, followed each saddle downhill to both its ends by relaxations in short steps, and gave the vibrations, by differences of its forces. Its basis is def2-SVP on H to F, and def2-TZVP on heavier atoms without the main groups' f functions, with diffuse functions on N, chalcogens and halogens. Every structure, vibration and energy here is from DFT or beyond. ", "energies": "Final energies are single points by PySCF, in the def2-TZVPD basis with density fitting, in SMD's continuum of water at 25 °C, with SMD18's radii for Br and I and at least 2 Å for each metal. Elements past Kr have def2's scalar-relativistic core potentials, and there is no other relativity, no spin–orbit coupling and no counterpoise correction. The second continuum is C-PCM, with 1.2 times the van der Waals radii (1.32 Å for H, and at least 2.4 Å for metals) and no surface tensions. The values in a vacuum are on the same structures. There most ions with two or more negative charges don't bind their last electrons, which only the basis holds in. CCSD(T) is a composite estimate of its basis limit in a vacuum, with ωB97M-V's solvation energy added: Hartree–Fock in quadruple zeta, MP2's correlation extrapolated from triple and quadruple zeta (both by PySCF), and Psi4's DLPNO-CCSD(T) less its local MP2 in triple zeta, with its normal cut-offs, but for a tight one on pairs and looser ones on triples. The bases are jun-cc-pV(n+d)Z for H, B to F and Al to Cl, cc-pwCVnZ for the d block, and aug-cc-pwCVnZ less its highest diffuse shell for the heavier p block, with core potentials from Cu on. The d block's outer cores and the heavier p block's d shells are correlated, and other cores are frozen. On 14 small reactions of ours, the local approximation was 0.014 eV (0.6% of their mean size) from canonical CCSD(T) on average, and at most 0.04 eV (3%), and bound every complex a little too weakly.", "charges_and_bond_orders": "Charges, Wiberg's bond orders (both in intrinsic atomic orbitals) and frontier levels are ωB97M-V's in SMD. Atoms are numbered by their lines in that point's own structure, and angles are in degrees.", "free_energies": "A free energy adds to each method's energy the zero-point and thermal terms of a rigid rotor and harmonic oscillator, with Grimme's free-rotor entropy for soft modes, at 1 mol/L. Each state is the lowest arrangement that was found for it, with no symmetry number or entropy of conformers, so values are for one bond. Changes of conformer and of hydrogen bonds, the moves of protons away from an intermediate's centre or within the reactants' and products' complexes, and a metal's uptake of water are all taken to be fast.", "barriers_and_rates": "The barrier is the largest rise in free energy along the path, from the separate reactants, their complex, or any intermediate that is reached before that rise's top. B3LYP-D4, with estimated thermal terms, judges which minima off the path are so reached. But where such a minimum seemed deep enough to raise the barrier, and its way in lay within about 30 kJ/mol of that top, ωB97M-V at 25 °C settles it for all methods. Every method's barrier is along the path that is lowest by ωB97M-V, which needn't be its own lowest. Rates are Eyring's, with no tunnelling or recrossing. The continuum is that of pure water at 25 °C at every temperature, which is a rough stand-in for a hot or concentrated bath, and its own entropy is counted in the energy. Bringing molecules together costs a gas's entropy here, so a barrier from the separate reactants probably grows too fast with temperature, by roughly 15 kJ/mol in 100 K, and these rates give no reliable activation energy."}, "known_errors": "These calculations missed their check against measurements, in every method. On 31 measured rates of molecules in water, ωB97M-V's barriers are 13 kJ/mol (17%) off on average, which is over a hundredfold in rate. It orders 49 of 53 clearly different pairs of molecules' rates rightly, but its differences are about as far off as the measured ones are large. Against 19 etch rates of Si, Ge and their compounds, each taken as one site's barrier, it's 27 kJ/mol (30%) off, and orders only 16 of 21 clear pairs rightly, so it doesn't predict selectivities. Its 22 activation energies are 30 kJ/mol (51%) too low on average. No molecule tested an oxidation, fluoride's attack on Si, or any bond of Si or Ge but Si–O, and nothing tested HfO₂, ZrO₂, a low-k film or any III–V compound but AlN. For bonds of Ge, ωB97M-V rightly makes SiGe slower than Si in TMAH, but with a barrier 40 kJ/mol (46%) too high. That of Ge in H₂O₂ is 57 (83%) too high, which wrongly makes it slower than Si there, though it really etches far faster. In our own tests, three new searches in place of the one, with an earlier and less thorough way of following them up, moved 102 barriers by 4 kJ/mol (6%) on average, 13 of them by over 10, and by at most 26. Converging and vibrating the structures again in a triple-zeta basis on every atom moved 21 smaller cases' barriers by 1.2 kJ/mol (1.4%) on average, and by at most 4. The forces leave out the grid's response. Adding it, on a finer grid, moved 34 structures' free energies by 0.3 kJ/mol on average (0.4% of a typical barrier), and by at most 3.", "separate_reactants": {"about": "The zero of every level is the cluster alone at 1 mol/L, and the etchant together with its waters at 1 mol/L, each in the continuum. That leaves out the coming together of HF₂⁻ and NH₄⁺ from a dilute bath, whose free energy is +11 kJ/mol by ωB97M-V at 1 mol/L, from three waters round each.", "cluster": {"centre": "Ge2", "centre's_charge": 0.92, "centre's_neighbours": [{"atoms": "Ge2–Ge5", "group": "GeH₃, which leaves", "length_ang": 2.448, "bond_order": 0.93, "charge": 0.25}, {"atoms": "Ge2–O1", "group": "OH", "length_ang": 1.833, "bond_order": 0.74, "charge": -0.89, "hydrogen_bonds_accepted": 0, "angle_from_the_leaving_atom": 109}, {"atoms": "Ge2–O3", "group": "OH", "length_ang": 1.833, "bond_order": 0.74, "charge": -0.89, "hydrogen_bonds_accepted": 0, "angle_from_the_leaving_atom": 109}, {"atoms": "Ge2–Ge4", "group": "GeH₃", "length_ang": 2.439, "bond_order": 0.95, "charge": 0.28, "angle_from_the_leaving_atom": 123}], "highest_filled_eV": -9.224, "lowest_empty_eV": 0.907}, "etchant_with_its_waters": {"molecules": "HF₂⁻ + NH₄⁺ + 3 H₂O", "highest_filled_eV": -11.541}}, "mechanism": "direct: no adduct of the new group was found to lie on the path", "lowest_path_found": [{"point": "the reactants' complex", "molecules": "Ge₃H₈O₂ + HF₂⁻ + NH₄⁺ + 3 H₂O", "free_energy_at_25_C_kJ_per_mol": {"ωB97M-V": 15.5, "PBE0-D3(BJ)": 11.4, "r²SCAN-D4": 9.3, "LC-ωPBE-D3(BJ)": 16.4, "ωB97M-V in C-PCM": 20.0}, "energy_without_thermal_terms_by_ωB97M-V_kJ_per_mol": -50.4, "centre": "Ge2", "centre's_charge": 0.9, "centre's_neighbours": [{"atoms": "Ge2–Ge5", "group": "GeH₃, which leaves", "length_ang": 2.448, "bond_order": 0.93, "charge": 0.27}, {"atoms": "Ge2–O1", "group": "OH", "length_ang": 1.833, "bond_order": 0.74, "charge": -0.86, "hydrogen_bonds_accepted": 1, "angle_from_the_leaving_atom": 109}, {"atoms": "Ge2–O3", "group": "OH", "length_ang": 1.836, "bond_order": 0.72, "charge": -0.85, "hydrogen_bonds_accepted": 1, "angle_from_the_leaving_atom": 109}, {"atoms": "Ge2–Ge4", "group": "GeH₃", "length_ang": 2.44, "bond_order": 0.95, "charge": 0.28, "angle_from_the_leaving_atom": 123}]}, {"point": "saddle 1", "what": "Between the two ends of its descents, Ge2–F6 forms and Ge2–Ge5 breaks.", "unstable_mode_per_cm": "51i", "that_mode_mostly_changes": ["Ge2–Ge5"], "free_energy_at_25_C_kJ_per_mol": {"ωB97M-V": 125.0, "PBE0-D3(BJ)": 124.8, "r²SCAN-D4": 115.5, "LC-ωPBE-D3(BJ)": 144.9, "ωB97M-V in C-PCM": 127.8}, "energy_without_thermal_terms_by_ωB97M-V_kJ_per_mol": 54.5, "centre": "Ge2", "centre's_charge": 1.33, "centre's_neighbours": [{"atoms": "Ge2–Ge5", "group": "GeH₃, which leaves", "length_ang": 3.543, "bond_order": 0.11, "charge": -0.39}, {"atoms": "Ge2–O1", "group": "OH", "length_ang": 1.82, "bond_order": 0.71, "charge": -0.82, "hydrogen_bonds_accepted": 1, "angle_from_the_leaving_atom": 71}, {"atoms": "Ge2–O3", "group": "OH", "length_ang": 1.79, "bond_order": 0.79, "charge": -0.86, "hydrogen_bonds_accepted": 1, "angle_from_the_leaving_atom": 87}, {"atoms": "Ge2–Ge4", "group": "GeH₃", "length_ang": 2.436, "bond_order": 0.92, "charge": 0.32, "angle_from_the_leaving_atom": 79}, {"atoms": "Ge2–F6", "group": "F", "length_ang": 1.823, "bond_order": 0.56, "charge": -0.58, "hydrogen_bonds_accepted": 1, "angle_from_the_leaving_atom": 165}]}, {"point": "intermediate 1", "what": "an intermediate with the bond broken and a new group on the centre", "molecules": "Ge₂H₅O₂F + GeH₃⁻ + HF + NH₄⁺ + 3 H₂O", "free_energy_at_25_C_kJ_per_mol": {"ωB97M-V": 111.5, "PBE0-D3(BJ)": 110.0, "r²SCAN-D4": 103.6, "LC-ωPBE-D3(BJ)": 129.2, "ωB97M-V in C-PCM": 110.0}, "energy_without_thermal_terms_by_ωB97M-V_kJ_per_mol": 55.9, "centre": "Ge2", "centre's_charge": 1.38, "centre's_neighbours": [{"atoms": "Ge2–Ge5", "group": "GeH₃, which leaves", "length_ang": 4.177, "bond_order": 0, "charge": -0.4}, {"atoms": "Ge2–O1", "group": "OH", "length_ang": 1.799, "bond_order": 0.74, "charge": -0.84, "hydrogen_bonds_accepted": 1, "angle_from_the_leaving_atom": 51}, {"atoms": "Ge2–O3", "group": "OH", "length_ang": 1.78, "bond_order": 0.83, "charge": -0.89, "hydrogen_bonds_accepted": 0, "angle_from_the_leaving_atom": 86}, {"atoms": "Ge2–Ge4", "group": "GeH₃", "length_ang": 2.437, "bond_order": 0.92, "charge": 0.32, "angle_from_the_leaving_atom": 91}, {"atoms": "Ge2–F6", "group": "F", "length_ang": 1.812, "bond_order": 0.57, "charge": -0.58, "hydrogen_bonds_accepted": 1, "angle_from_the_leaving_atom": 148}]}, {"point": "saddle 2", "what": "Between the two ends of its descents, H30 moves from O11 to Ge5.", "unstable_mode_per_cm": "1004i", "that_mode_mostly_changes": ["O11–H30", "Ge5–H30"], "free_energy_at_25_C_kJ_per_mol": {"ωB97M-V": 119.2, "PBE0-D3(BJ)": 112.3, "r²SCAN-D4": 101.3, "LC-ωPBE-D3(BJ)": 129.2, "ωB97M-V in C-PCM": 122.3}, "energy_without_thermal_terms_by_ωB97M-V_kJ_per_mol": 59.8, "centre": "Ge2", "centre's_charge": 1.39, "centre's_neighbours": [{"atoms": "Ge2–Ge5", "group": "GeH₃, which leaves", "length_ang": 4.225, "bond_order": 0, "charge": -0.15}, {"atoms": "Ge2–O1", "group": "OH", "length_ang": 1.787, "bond_order": 0.79, "charge": -0.85, "hydrogen_bonds_accepted": 1, "angle_from_the_leaving_atom": 85}, {"atoms": "Ge2–O3", "group": "OH", "length_ang": 1.807, "bond_order": 0.74, "charge": -0.83, "hydrogen_bonds_accepted": 1, "angle_from_the_leaving_atom": 61}, {"atoms": "Ge2–Ge4", "group": "GeH₃", "length_ang": 2.438, "bond_order": 0.92, "charge": 0.31, "angle_from_the_leaving_atom": 80}, {"atoms": "Ge2–F7", "group": "F", "length_ang": 1.791, "bond_order": 0.6, "charge": -0.59, "hydrogen_bonds_accepted": 0, "angle_from_the_leaving_atom": 159}], "other_changing_bonds": [{"atoms": "Ge5–H30", "length_ang": 1.9, "bond_order": 0.5}, {"atoms": "O11–H30", "length_ang": 1.207, "bond_order": 0.42}]}, {"point": "the products' complex", "molecules": "Ge₂H₅O₂F + GeH₄ + F⁻ + NH₄⁺ + 3 H₂O", "free_energy_at_25_C_kJ_per_mol": {"ωB97M-V": 10.8, "PBE0-D3(BJ)": 20.5, "r²SCAN-D4": 11.1, "LC-ωPBE-D3(BJ)": 13.3, "ωB97M-V in C-PCM": 22.8}, "energy_without_thermal_terms_by_ωB97M-V_kJ_per_mol": -50.6, "centre": "Ge2", "centre's_charge": 1.39, "centre's_neighbours": [{"atoms": "Ge2–Ge5", "group": "GeH₄, which leaves", "length_ang": 4.586, "bond_order": 0, "charge": 0.39}, {"atoms": "Ge2–O1", "group": "OH", "length_ang": 1.776, "bond_order": 0.82, "charge": -0.86, "hydrogen_bonds_accepted": 1}, {"atoms": "Ge2–O3", "group": "OH", "length_ang": 1.804, "bond_order": 0.74, "charge": -0.84, "hydrogen_bonds_accepted": 1}, {"atoms": "Ge2–Ge4", "group": "GeH₃", "length_ang": 2.44, "bond_order": 0.91, "charge": 0.3}, {"atoms": "Ge2–F7", "group": "F", "length_ang": 1.803, "bond_order": 0.58, "charge": -0.6, "hydrogen_bonds_accepted": 0}], "imaginary_modes_counted_as_real_per_cm": ["16i"]}], "barrier": {"at_25_C_kJ_per_mol": {"ωB97M-V": 125.0, "PBE0-D3(BJ)": 124.8, "r²SCAN-D4": 115.5, "LC-ωPBE-D3(BJ)": 144.9, "ωB97M-V in C-PCM": 127.8}, "range_over_the_methods_kJ_per_mol": 29.4, "that_range_as_percent_of_ωB97M-V's_barrier": 24, "by_ωB97M-V_it_runs": "from the separate reactants to saddle 1", "its_parts_by_ωB97M-V_kJ_per_mol": {"energy_in_a_vacuum": 25.4, "the_continuum": 29.2, "zero_point_energy": 10.2, "thermal_enthalpy": -4.9, "minus_T_times_entropy": 65.2}, "the_same_rise_by_the_structures'_B3LYP-D4_kJ_per_mol": 133.1}, "rates": [{"celsius": 25, "barrier_by_ωB97M-V_kJ_per_mol": 125.0, "log10_of_the_rate_per_second_with_1_mol_per_L_of_etchant_with_its_parts_together": {"ωB97M-V": -9.1, "PBE0-D3(BJ)": -9.1, "r²SCAN-D4": -7.4, "LC-ωPBE-D3(BJ)": -12.6, "ωB97M-V in C-PCM": -9.6}}, {"celsius": 80, "barrier_by_ωB97M-V_kJ_per_mol": 137.0, "log10_of_the_rate_per_second_with_1_mol_per_L_of_etchant_with_its_parts_together": {"ωB97M-V": -7.4, "PBE0-D3(BJ)": -7.4, "r²SCAN-D4": -6.0, "LC-ωPBE-D3(BJ)": -10.3, "ωB97M-V in C-PCM": -7.8}}], "another_path": {"mechanism": "associative: the centre takes a new group, and the bond breaks afterwards", "points": ["the reactants' complex", {"point": "saddle 3", "what": "Between the two ends of its descents, Ge2–F6 forms.", "unstable_mode_per_cm": "56i", "that_mode_mostly_changes": ["Ge2–F6"], "free_energy_at_25_C_kJ_per_mol": {"ωB97M-V": 51.6, "PBE0-D3(BJ)": 46.9, "r²SCAN-D4": 41.2, "LC-ωPBE-D3(BJ)": 48.8, "ωB97M-V in C-PCM": 48.1}, "energy_without_thermal_terms_by_ωB97M-V_kJ_per_mol": -8.8, "centre": "Ge2", "centre's_charge": 0.92, "centre's_neighbours": [{"atoms": "Ge2–Ge5", "group": "GeH₃, which leaves", "length_ang": 2.441, "bond_order": 0.94, "charge": 0.26}, {"atoms": "Ge2–O1", "group": "OH", "length_ang": 1.848, "bond_order": 0.68, "charge": -0.84, "hydrogen_bonds_accepted": 1, "angle_from_the_leaving_atom": 112}, {"atoms": "Ge2–O3", "group": "OH", "length_ang": 1.862, "bond_order": 0.68, "charge": -0.85, "hydrogen_bonds_accepted": 1, "angle_from_the_leaving_atom": 100}, {"atoms": "Ge2–Ge4", "group": "GeH₃", "length_ang": 2.438, "bond_order": 0.93, "charge": 0.28, "angle_from_the_leaving_atom": 125}, {"atoms": "Ge2–F6", "group": "F", "length_ang": 2.576, "bond_order": 0.11, "charge": -0.73, "hydrogen_bonds_accepted": 2, "angle_from_the_leaving_atom": 86}]}, {"point": "intermediate 2", "what": "an adduct", "molecules": "Ge₃H₈O₂F⁻ + F⁻ + NH₄⁺ + H₃O⁺ + 2 H₂O", "free_energy_at_25_C_kJ_per_mol": {"ωB97M-V": 46.6, "PBE0-D3(BJ)": 43.2, "r²SCAN-D4": 35.5, "LC-ωPBE-D3(BJ)": 45.9, "ωB97M-V in C-PCM": 41.0}, "energy_without_thermal_terms_by_ωB97M-V_kJ_per_mol": -14.3, "centre": "Ge2", "centre's_charge": 0.94, "centre's_neighbours": [{"atoms": "Ge2–Ge5", "group": "GeH₃, which leaves", "length_ang": 2.441, "bond_order": 0.93, "charge": 0.24}, {"atoms": "Ge2–O1", "group": "OH", "length_ang": 1.859, "bond_order": 0.66, "charge": -0.83, "hydrogen_bonds_accepted": 1, "angle_from_the_leaving_atom": 115}, {"atoms": "Ge2–O3", "group": "OH", "length_ang": 1.917, "bond_order": 0.58, "charge": -0.88, "hydrogen_bonds_accepted": 1, "angle_from_the_leaving_atom": 94}, {"atoms": "Ge2–Ge4", "group": "GeH₃", "length_ang": 2.439, "bond_order": 0.93, "charge": 0.26, "angle_from_the_leaving_atom": 128}, {"atoms": "Ge2–F6", "group": "F", "length_ang": 2.164, "bond_order": 0.26, "charge": -0.69, "hydrogen_bonds_accepted": 1, "angle_from_the_leaving_atom": 88}]}, {"point": "saddle 4", "what": "Between the two ends of its descents, Ge2–Ge5 breaks.", "unstable_mode_per_cm": "47i", "that_mode_mostly_changes": ["Ge2–Ge5"], "free_energy_at_25_C_kJ_per_mol": {"ωB97M-V": 125.8, "PBE0-D3(BJ)": 124.7, "r²SCAN-D4": 115.7, "LC-ωPBE-D3(BJ)": 145.0, "ωB97M-V in C-PCM": 132.0}, "energy_without_thermal_terms_by_ωB97M-V_kJ_per_mol": 54.7, "centre": "Ge2", "centre's_charge": 1.34, "centre's_neighbours": [{"atoms": "Ge2–Ge5", "group": "GeH₃, which leaves", "length_ang": 3.556, "bond_order": 0.1, "charge": -0.4}, {"atoms": "Ge2–O1", "group": "OH", "length_ang": 1.805, "bond_order": 0.74, "charge": -0.81, "hydrogen_bonds_accepted": 1, "angle_from_the_leaving_atom": 70}, {"atoms": "Ge2–O3", "group": "OH", "length_ang": 1.813, "bond_order": 0.72, "charge": -0.81, "hydrogen_bonds_accepted": 2, "angle_from_the_leaving_atom": 86}, {"atoms": "Ge2–Ge4", "group": "GeH₃", "length_ang": 2.442, "bond_order": 0.91, "charge": 0.33, "angle_from_the_leaving_atom": 80}, {"atoms": "Ge2–F6", "group": "F", "length_ang": 1.813, "bond_order": 0.57, "charge": -0.58, "hydrogen_bonds_accepted": 1, "angle_from_the_leaving_atom": 165}]}, "intermediate 1", "saddle 2", "the products' complex"], "barrier_at_25_C_kJ_per_mol": {"ωB97M-V": 125.8, "PBE0-D3(BJ)": 124.7, "r²SCAN-D4": 115.7, "LC-ωPBE-D3(BJ)": 145.0, "ωB97M-V in C-PCM": 132.0}}, "net_reaction": {"about": "That bond's reaction with the neutral reagent, between separate molecules in the continuum with no explicit water, each at 1 mol/L but for water, which is pure. Against eight measured equilibria, ωB97M-V's net reactions are 28 kJ/mol (109%) too favourable for the four in which HF replaces a borate's OH, and 6 (47%) off on average for the rest. Against the NBS tables (Wagman et al., J. Phys. Chem. Ref. Data 11, Suppl. 2, 1982), ωB97M-V in SMD hydrates a lone HF 14 kJ/mol (43%) too weakly, and a water 4 kJ/mol (16%) too strongly, which by itself makes the side with HF too high.", "smiles": "F + [OH][Ge]([OH])([GeH3])[GeH3] >> [GeH4] + [OH][Ge]([OH])([F])[GeH3]", "free_energy_at_25_C_kJ_per_mol": {"ωB97M-V": -57.6, "PBE0-D3(BJ)": -43.6, "r²SCAN-D4": -58.6, "LC-ωPBE-D3(BJ)": -52.6, "CCSD(T)": -48.6, "ωB97M-V in C-PCM": -55.9}, "energy_without_thermal_terms_by_ωB97M-V_kJ_per_mol": -48.8}, "other_saddles_or_held_points": {"about": "These are the structures' own B3LYP-D4 energies, with no thermal terms, above the reactants' complex. None is on the paths above.", "list": [{"between": ["the reactants' complex", "an adduct"], "is_a_saddle": true, "energy_kJ_per_mol": 84.7, "changing_bonds_ang": ["Ge–O 2.44", "O–H 1.28", "F–H 1.08", "F–H 1.29", "O–H 1.09"]}]}, "starts_in_the_search": 9638, "series": ["Ge–GeH₃, with OH or GeH₃ on the centre, in which what changes is the number of GeH₃ groups on the centre", "Ge(GeH₃)–GeH₃, with H or OH on the centre, in which what changes is the number of OH groups on the centre", "Ge(GeH₃)–GeH₃, with OH or F on the centre, in which what changes is the number of F groups on the centre", "M(OH)₂ with two M′H₃ groups, one of which leaves, in which what changes is the elements M and M′", "Ge(GeH₃)(OH)₂–GeH₃ with each etchant"], "structures_ang": {"the separate cluster": ["O -1.349 -1.132 1.211", "Ge -0.415 0.057 0.174", "O -1.645 1.314 -0.341", "Ge 1.050 1.229 1.732", "Ge 0.430 -1.097 -1.813", "H -1.805 -1.797 0.670", "H -2.152 1.022 -1.116", "H 0.211 1.858 2.860", "H 2.054 0.228 2.332", "H 1.812 2.332 0.977", "H 1.154 -0.086 -2.721", "H 1.410 -2.206 -1.389", "H -0.755 -1.722 -2.577"], "the reactants' complex": ["O 1.482 -0.153 1.017", "Ge 1.502 0.224 -0.777", "O -0.238 -0.006 -1.316", "Ge 1.881 2.629 -0.942", "Ge 2.907 -1.427 -1.914", "F -1.265 -2.285 -0.226", "F -2.596 -1.470 1.447", "N -0.960 0.754 2.060", "O 1.014 -2.873 1.096", "O -4.163 0.530 0.288", "O -1.835 1.954 -0.390", "H 1.408 -1.132 1.144", "H -0.609 -0.860 -0.993", "H 1.220 3.154 -2.229", "H 1.254 3.317 0.284", "H 3.392 2.918 -0.983", "H 2.982 -1.086 -3.413", "H 4.323 -1.396 -1.309", "H 2.302 -2.833 -1.736", "H -1.959 -1.881 0.629", "H -1.592 -0.068 2.048", "H -1.296 1.426 1.344", "H -0.951 1.186 2.988", "H 0.002 0.441 1.783", "H 1.635 -3.283 0.474", "H 0.184 -2.753 0.578", "H -3.696 -0.218 0.710", "H -3.434 1.114 -0.009", "H -1.647 2.800 -0.823", "H -1.250 1.279 -0.828"], "saddle 1": ["O 0.977 -0.878 -1.045", "Ge 1.527 0.211 0.306", "O 0.111 0.962 1.102", "Ge 3.416 -0.364 1.733", "Ge 0.434 -2.871 1.669", "F 2.059 1.558 -0.801", "F -2.848 0.369 -1.309", "N -2.269 -0.607 1.146", "O -1.482 2.553 -0.399", "O 0.248 2.451 -2.644", "O -0.881 0.060 -2.615", "H 0.770 -1.733 -0.602", "H -0.406 1.589 0.519", "H 4.029 -1.634 1.135", "H 2.846 -0.596 3.135", "H 4.398 0.818 1.701", "H 0.945 -4.345 2.003", "H -1.104 -3.296 1.467", "H 0.235 -2.430 3.192", "H -1.802 0.182 -2.029", "H -2.603 -0.327 0.192", "H -2.961 -0.345 1.855", "H -2.103 -1.623 1.191", "H -1.371 -0.108 1.318", "H -2.103 1.853 -0.702", "H -0.955 2.755 -1.198", "H 0.548 2.947 -3.421", "H 1.047 2.245 -2.116", "H -0.509 0.979 -2.773", "H -0.192 -0.375 -2.011"], "intermediate 1": ["O 0.546 -0.851 -0.675", "Ge 1.943 -0.141 0.208", "O 1.365 0.893 1.536", "Ge 3.771 -1.630 0.827", "Ge -0.886 -2.905 1.551", "F 2.448 1.038 -1.072", "F -3.107 0.183 -2.147", "N -2.511 0.183 0.605", "O -0.752 2.401 0.671", "O 0.372 2.733 -1.803", "O -0.787 0.398 -2.623", "H 0.011 -1.451 -0.075", "H 0.588 1.452 1.278", "H 4.341 -2.191 -0.481", "H 3.143 -2.724 1.697", "H 4.802 -0.798 1.598", "H -0.055 -4.250 1.342", "H -2.274 -3.632 1.855", "H -0.479 -2.712 3.082", "H -2.079 0.293 -2.379", "H -1.964 -0.679 0.813", "H -3.288 0.260 1.269", "H -1.892 1.021 0.678", "H -2.879 0.125 -0.364", "H -0.420 2.669 -0.220", "H -0.962 3.222 1.142", "H 0.544 3.559 -2.282", "H 1.246 2.324 -1.637", "H -0.483 1.326 -2.475", "H -0.302 -0.117 -1.919"], "saddle 2": ["O -1.338 1.290 1.201", "Ge -0.069 0.669 2.296", "O 0.519 -0.929 1.693", "Ge 1.614 2.327 2.900", "Ge 2.346 0.572 -1.169", "F -1.897 0.361 -2.449", "F -1.016 0.065 3.691", "N -0.405 -1.824 -2.382", "O -2.885 -0.453 -0.104", "O -1.106 -2.573 0.271", "O -0.427 1.969 -1.246", "H -0.741 1.848 -0.307", "H 1.326 -0.813 1.151", "H 2.165 2.865 1.575", "H 2.681 1.587 3.713", "H 0.906 3.411 3.720", "H 2.707 -0.189 0.176", "H 2.537 -0.643 -2.168", "H 3.722 1.307 -1.397", "H -1.027 1.331 -1.791", "H -0.996 -0.951 -2.494", "H -1.944 0.592 0.805", "H 0.590 -1.577 -2.444", "H -0.600 -2.236 -1.444", "H -2.607 -0.161 -1.008", "H -2.407 -1.299 0.036", "H -0.502 -2.053 0.858", "H -0.628 -2.505 -3.115", "H -1.188 -3.452 0.668", "H 0.669 1.463 -1.235"], "the products' complex": ["O -1.735 1.038 1.445", "Ge -0.070 0.705 1.963", "O 0.200 -1.013 1.482", "Ge 1.576 2.423 1.421", "Ge 3.362 -1.048 -0.523", "F -3.028 -1.055 -1.451", "F -0.198 0.555 3.756", "N -0.434 -1.546 -1.278", "O -3.364 -1.045 1.098", "O 0.279 1.013 -2.412", "O -2.189 1.454 -1.309", "H -1.991 1.474 -0.348", "H 1.112 -1.303 1.656", "H 1.226 3.632 2.299", "H 1.433 2.740 -0.070", "H 2.950 1.841 1.764", "H 4.851 -1.042 -0.911", "H 3.230 -1.366 0.977", "H 2.622 -2.122 -1.339", "H -2.570 0.545 -1.434", "H 0.000 -0.753 -1.791", "H -2.321 0.224 1.405", "H -0.093 -2.437 -1.647", "H -0.181 -1.455 -0.275", "H -3.271 -1.113 0.100", "H -3.008 -1.876 1.447", "H -0.596 1.279 -2.026", "H -1.484 -1.463 -1.382", "H 0.942 1.383 -1.809", "H 2.747 0.330 -0.808"], "saddle 3": ["O -1.855 0.309 -0.268", "Ge -0.596 0.655 -1.575", "O -0.707 2.513 -1.542", "Ge -1.400 -0.091 -3.754", "Ge 1.685 0.357 -0.762", "F -0.861 -1.880 -1.203", "F 0.000 0.052 3.403", "N 1.612 -1.919 2.473", "O 0.044 3.463 0.872", "O -1.267 1.449 2.008", "O 0.558 -3.291 0.319", "H -1.839 -0.673 -0.257", "H -1.553 2.842 -1.884", "H -2.769 -0.776 -3.586", "H -0.398 -1.087 -4.364", "H -1.553 1.112 -4.709", "H 1.706 0.490 0.771", "H 2.579 1.460 -1.365", "H 2.241 -1.019 -1.166", "H -0.612 0.744 2.700", "H 1.179 -2.429 1.655", "H 2.506 -1.511 2.180", "H 0.978 -1.155 2.811", "H 1.786 -2.583 3.235", "H -1.520 0.953 1.163", "H -0.207 3.189 -0.051", "H 1.008 3.368 0.910", "H -0.721 2.225 1.683", "H 0.003 -4.034 0.599", "H -0.026 -2.731 -0.296"], "intermediate 2": ["O -1.845 0.198 -0.218", "Ge -0.566 0.392 -1.552", "O -0.676 2.305 -1.470", "Ge -1.405 -0.020 -3.805", "Ge 1.750 0.323 -0.784", "F -0.608 -1.767 -1.429", "F -0.012 0.065 3.457", "N 1.615 -1.826 2.458", "O 0.063 3.364 0.846", "O -1.277 1.419 2.014", "O 0.391 -3.255 0.412", "H -1.979 -0.757 -0.099", "H -1.535 2.637 -1.770", "H -2.711 -0.837 -3.730", "H -0.368 -0.829 -4.610", "H -1.688 1.299 -4.557", "H 1.804 0.614 0.729", "H 2.574 1.408 -1.508", "H 2.400 -1.049 -1.045", "H -0.641 0.750 2.716", "H 1.130 -2.358 1.688", "H 2.461 -1.386 2.081", "H 0.979 -1.082 2.843", "H 1.883 -2.473 3.206", "H -1.519 0.900 1.178", "H -0.181 3.018 -0.064", "H 1.023 3.252 0.911", "H -0.719 2.187 1.675", "H -0.334 -3.815 0.728", "H -0.011 -2.678 -0.302"], "saddle 4": ["O 1.542 -0.134 -0.621", "Ge 1.175 0.508 1.026", "O -0.635 0.550 1.103", "Ge 2.459 -0.079 3.018", "Ge 0.832 -3.031 0.969", "F 1.513 2.244 0.625", "F -1.888 0.260 -2.701", "N -1.995 -1.358 -0.549", "O -2.166 2.145 -0.711", "O 0.167 3.295 -1.616", "O 0.399 0.945 -2.718", "H 1.505 -1.116 -0.521", "H -0.966 0.595 2.016", "H 1.538 -0.950 3.875", "H 2.837 1.237 3.717", "H 3.686 -0.839 2.506", "H 1.624 -4.389 1.237", "H -0.245 -3.687 -0.027", "H -0.108 -3.143 2.254", "H -0.640 0.611 -2.743", "H -1.464 -2.237 -0.614", "H -1.544 -0.744 0.160", "H -1.990 -0.844 -1.465", "H -2.959 -1.566 -0.268", "H -1.683 1.646 -0.019", "H -2.207 1.514 -1.463", "H 0.742 3.134 -0.842", "H -0.735 3.062 -1.280", "H 0.363 1.910 -2.394", "H 0.844 0.458 -1.954"]}, "run_times": ["search by a learned potential (OrbMol-v2) plus a model of solvation (30 atoms): 976 s on 32 vCPUs (AMD EPYC).", "convergence of saddles, with the descents to their ends, by B3LYP-D4 in C-PCM water, in PySCF, 10 runs (30 atoms): 189 to 1,596 s each on 16 vCPUs (AMD EPYC, Intel Xeon).", "relaxation of the lowest candidates by B3LYP-D4 in C-PCM water, in PySCF, 6 runs (30 atoms): 48 to 846 s each on 16 vCPUs (AMD EPYC, Intel Xeon).", "vibrations by B3LYP-D4 in C-PCM water, in PySCF, 9 runs (30 atoms): 685 to 1,073 s each on 32 vCPUs (AMD EPYC, Intel Xeon).", "def2-TZVPD single points in PySCF, in four functionals in SMD water, and in ωB97M-V also in C-PCM and a vacuum, 9 runs (30 atoms): 555 to 1,354 s each on 8 vCPUs (AMD EPYC, Intel Xeon).", "search by a learned potential (OrbMol-v2) plus a model of solvation, 3 runs (13 to 17 atoms): 85 to 483 s each on 16 vCPUs (AMD EPYC, Intel Xeon).", "relaxation of the lowest candidates by B3LYP-D4 in C-PCM water, in PySCF, 7 runs (2 to 17 atoms): 12 to 290 s each on 4 vCPUs (AMD EPYC).", "vibrations by B3LYP-D4 in C-PCM water, in PySCF, 3 runs (13 to 17 atoms): 160 to 180 s each on 16 vCPUs (AMD EPYC, Intel Xeon).", "def2-TZVPD single points in PySCF, in four functionals in SMD water, and in ωB97M-V also in C-PCM and a vacuum, 6 runs (2 to 17 atoms): 11 to 171 s each on 4 vCPUs (AMD EPYC).", "search by a learned potential (OrbMol-v2) plus a model of solvation, 3 runs (2 to 10 atoms): 11 to 206 s each on 4 vCPUs (AMD EPYC).", "vibrations by B3LYP-D4 in C-PCM water, in PySCF, 3 runs (2 to 10 atoms): 7 to 180 s each on 4 vCPUs (AMD EPYC)."]}